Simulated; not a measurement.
{"formula": "Ag2Nb4O11", "space_group": "Cc", "property": "orbital make-up of the electronic states", "method": {"name": "r²SCAN, with Löwdin's projections of the states", "program": "our DFT code", "known_error": "In our tests on 61 crystals, our DFT code and VASP agreed within 0.05 eV on a centre and 1 point on a share nine times in ten, but another choice of orbitals often changes a share by 10 to 60% of itself, and typically moves a centre by 0.1 eV, or by 0.3 for an early metal's d and 0.7 for a metal's p."}, "notes": ["Our DFT code projects the states on free atoms' orbitals, made orthogonal by Löwdin's method, and our own script averages over energy, so counts and shares are approximate.", "A shell's centre is the mean energy of the middle 80% of its filled states, over all its element's atoms, and its marks are the means around their 10% and 90% points. Its count includes its share of the bonds, so a formally empty shell has one too.", "What a shell has below the lowest energy that is counted, as in the 2s bands of N, O and F, is left out, so its count can be short.", "Energies are from the valence-band top, and states are counted down to −12 eV. A shell may have gaps between its marks, so its centre is a mean and needn't be a level. Weight in a distant band can pull a mark far out, and the centre too.", "The shares of the highest filled and the lowest empty state are means over any states that are degenerate with them. Those within 0.3 eV can differ, since a flatter band nearby can outweigh that state.", "The rest of the states lies in shells that aren't named, such as most elements' outer s, or in no orbital, as between the atoms. Most metals' empty p shells aren't projected on, so their neighbours' counts and shares take in part of that weight.", "The remaining notes are on the crystal's structure and ground state.", "r²SCAN puts Cu's and Ag's filled d levels too high, so such a compound's gap is typically 0.8 to 1.5 eV too narrow, and can close."], "structure": {"cell": {"a": 11.048, "b": 6.106, "c": 12.822, "beta": 105.65}, "sites": [["Ag", "4a", 0, 0.2367, 0], ["Ag", "4a", 0.1588, 0.261, 0.4807], ["Nb", "4a", 0.0746, 0.3765, 0.7466], ["Nb", "4a", 0.2464, 0.0732, 0.2343], ["Nb", "4a", 0.3349, 0.2384, 0.9938], ["Nb", "4a", 0.3915, 0.4244, 0.7357], ["O", "4a", -0.0094, 0.3656, 0.5728], ["O", "4a", 0.0692, 0.019, 0.7362], ["O", "4a", 0.1474, 0.3645, 0.8943], ["O", "4a", 0.1831, 0.3617, 0.231], ["O", "4a", 0.2315, 0.087, 0.0744], ["O", "4a", 0.2259, 0.2558, 0.7044], ["O", "4a", 0.3022, 0.0071, 0.3871], ["O", "4a", 0.3385, 0.4896, 0.5774], ["O", "4a", 0.4087, 0.2452, 0.2587], ["O", "4a", 0.3999, 0.4142, 0.8885], ["O", "4a", 0.4534, 0.1353, 0.7358]], "relaxed_in": "r²SCAN", "starting_structure": "a measured one from the Crystallography Open Database"}, "values": {"filled_shells": {"Ag 4d": {"electrons_per_atom": 9.9, "centre_eV": -1.18, "lower_mark_eV": -2.8, "upper_mark_eV": -0.3}, "Nb 4d": {"electrons_per_atom": 2.5, "centre_eV": -4.34, "lower_mark_eV": -5.9, "upper_mark_eV": -1.9}, "O 2p": {"electrons_per_atom": 4.9, "centre_eV": -2.99, "lower_mark_eV": -5.4, "upper_mark_eV": -0.9}}, "shares_within_0.3_eV_of_the_valence_band_top_percent": {"Ag 4d": 56, "O 2p": 39, "Nb 4d": 3, "the rest": 2}, "shares_within_0.3_eV_of_the_conduction_band_bottom_percent": {"Nb 4d": 80, "O 2p": 12, "the rest": 8}, "shares_of_the_highest_filled_state_percent": {"Ag 4d": 54, "O 2p": 42, "Nb 4d": 3, "the rest": 2}, "shares_of_the_lowest_empty_state_percent": {"Nb 4d": 85, "O 2p": 12, "Ag 4d": 1, "the rest": 2}}, "ground_state": {"method": "r²SCAN", "program": "our DFT code", "energy_above_hull_meV_per_atom": 4, "magnetic_order": "none"}, "run_times": {"this_property": ["Our DFT code, r²SCAN single point with density of states (34 atoms, 75 k-points, 605-point k-mesh for the density of states): 2.6 min on 16 vCPUs (AMD EPYC)."]}}